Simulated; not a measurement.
{"material": "amorphous SiO₂/largely crystalline HfO₂ with an oxide layer of 75% Sr and 25% Mo", "family": "dipole layers between amorphous silica and largely crystalline hafnia", "design": {"dopant": "Sr", "codopant": "Mo", "share": 25}, "added_cations_1e14_per_cm2": {"Mo": 1.81, "Sr": 5.44}, "method": "Learned potentials made this structure. NEP89 quenched the two films, and PET-MAD relaxed them, and then, with every mass set to 25 u, melted the middle of the stack at 5000 K, held it at 3200 K for 4.5 ps, cooled it to 1400 K in 9 ps and then to 100 K, and relaxed it. r²SCAN at 500 eV (PAW, Γ point, dipole correction) then relaxed it for up to 12 steps, towards 0.12 eV/Å. Atoms tagged 0 stayed where the potentials put them, and those tagged 2 moved as one body. The undoped stacks' and crystalline oxides' values were calculated beforehand in the DFT code, with the same PAW files. A threshold shift is the vacuum step of a blank, which is the same stack with a layer of HfO₂, less this stack's.", "check_against_measurements": "This method missed its check: for six elements, differences between mean shifts were 0.32 V off, where 0.25 was allowed and predicting no change gives 0.44. That supports a large change's direction, and not its size. The other quantities are unchecked. No measured shift was compared for Mo. Measured with Sr alone, in other stacks: the most negative of five caps of unknown dose (Kirsch et al., Applied Physics Letters, 2008), whose shifts were 0.25 to 0.6 V in size (Sivasubramani et al., VLSI Symposium 2007).", "limits": "There is no silicon channel, gate metal or fixed charge, and the layer was put at the interface by hand. The potentials have no explicit long-range electrostatics. PET-MAD's energies favour large dipoles more than r²SCAN's do, so it probably exaggerates differences between layers. The slab's free faces can set its gap. The melt's height is fixed by an assumed volume for each oxide, which the added thickness mostly repeats.", "note": "This is one small glass. Its step scatters from glass to glass by 0.6 to 1.2 V, depending on the layer, so only the mean of many is a prediction. A state's shares are as the DFT code divides it among the atoms, and another division would give other shares.", "zero_of_the_shifts": "The blank only adds HfO₂ to HfO₂, which should shift nothing, yet its vacuum step lies 0.26 ± 0.05 V from that of the stack with no layer, for an unknown cause. So the zero of these shifts is unsure by about that much, and those from the blank were mostly more negative than the measured ones.", "threshold_shift_of_all_cells_V": {"mean": -0.851, "standard_error": 0.081, "cells": 127, "mean_from_the_stack_with_no_layer": -0.588}, "r2SCAN": {"vacuum_step_hafnia_less_silica_eV": 0.135, "slab_gap_eV": 3.436, "highest_filled_state_shares": {"O": 0.96, "Si": 0.0, "Hf": 0.04, "Sr": 0.01, "Mo": 0.0}, "lowest_empty_state_shares": {"O": 0.4, "Si": 0.0, "Hf": 0.02, "Sr": 0.02, "Mo": 0.56}, "threshold_shift_V": -1.957, "largest_force_left_eV_per_angstrom": 0.117, "dopants": {"Mo": {"effective_coordination_number": 3.96, "oxygen_bond_angstrom": 1.769, "share_of_its_oxygens_on_Si": 0.0, "share_of_its_oxygens_on_Hf": 0.38}, "Sr": {"effective_coordination_number": 5.59, "oxygen_bond_angstrom": 2.562, "share_of_its_oxygens_on_Si": 0.16, "share_of_its_oxygens_on_Hf": 0.68}}, "Si_O_Si_bridges": 47, "oxygens_on_one_Si": 2, "O_O_bonds": 0}, "structure_from_the_learned_potentials": {"cell_angstrom": [10.5, 10.5, 30.0], "elements": "O O Si O O O O O O Si Si Si Si O O Si O Si O O O Si Si O O Si O O Si O O O O Si O Si Si O O Si O O O O O O O O Si O O O Si O O O O Si Si Si Si O Si Si O O O O O Si O O Hf O O Hf O Hf Hf O O O Hf Hf O O Hf O Hf O Hf O O O Hf O Hf O O O O O Hf O O O O O O O O O O O O O O O O Hf O O Hf Hf O O O Hf O O Hf Hf O O O Hf O O Hf Hf O Hf Hf Hf O O Sr O O Sr O Sr Sr O O Mo Sr O O Sr O O Mo O", "tags": "11001001010010001110111011101010100111100110100101100101011000010011101021212121212121112222221211111221222211121111211111121122221122221221212211111111111111111111", "positions_angstrom": [[9.782, 2.433, 12.788], [4.321, 8.668, 10.008], [0.344, 5.976, 6.367], [9.718, 9.804, 5.556], [2.968, 2.234, 9.199], [4.152, 6.838, 8.054], [7.251, 0.693, 5.44], [8.665, 4.314, 11.37], [0.529, 8.757, 7.674], [6.872, 9.773, 11.481], [0.458, 9.596, 9.046], [3.5, 6.407, 6.627], [4.66, 5.272, 11.568], [6.832, 5.11, 6.917], [0.654, 3.058, 8.099], [5.507, 4.121, 6.786], [6.944, 10.168, 9.936], [9.421, 8.341, 11.316], [7.773, 5.621, 9.255], [6.113, 8.684, 8.06], [0.761, 2.391, 10.621], [4.347, 3.079, 9.553], [7.836, 5.588, 10.852], [4.323, 5.068, 6.17], [0.329, 8.434, 12.122], [1.537, 9.484, 11.761], [4.448, 1.863, 12.807], [5.189, 3.599, 8.294], [1.312, 2.048, 9.151], [5.562, 2.706, 5.914], [6.284, 5.525, 11.435], [8.28, 10.356, 7.643], [6.57, 0.59, 12.295], [6.818, 10.139, 8.326], [4.544, 0.043, 5.524], [0.752, 2.042, 12.195], [3.48, 3.031, 13.419], [5.771, 8.684, 12.035], [9.647, 9.017, 9.853], [5.759, 1.071, 6.077], [3.595, 9.379, 7.674], [3.967, 6.711, 11.703], [5.45, 2.297, 10.497], [9.48, 6.137, 7.297], [1.955, 2.901, 12.881], [8.721, 3.647, 7.647], [3.735, 7.748, 5.665], [1.657, 9.419, 10.138], [0.486, 8.895, 6.04], [6.97, 2.981, 12.746], [8.68, 6.908, 11.296], [1.92, 6.02, 6.845], [4.563, 8.34, 8.478], [8.527, 4.536, 14.063], [1.916, 9.595, 5.595], [3.967, 4.436, 10.375], [0.292, 7.362, 5.471], [4.251, 8.278, 11.551], [5.87, 1.998, 12.044], [8.717, 0.44, 6.172], [3.476, 9.358, 6.046], [0.119, 4.393, 5.888], [10.071, 3.192, 6.882], [8.574, 3.56, 12.824], [9.642, 1.796, 6.17], [0.574, 0.648, 8.67], [3.026, 9.06, 12.272], [1.107, 0.445, 12.334], [3.635, 2.918, 14.979], [8.234, 5.179, 7.784], [8.289, 9.25, 12.083], [5.866, 0.78, 7.673], [6.596, 5.914, 23.034], [1.727, 5.689, 18.609], [4.847, 7.027, 22.742], [7.863, 0.405, 16.924], [6.594, 4.54, 24.506], [5.14, 8.256, 20.609], [1.348, 3.25, 24.134], [8.25, 9.418, 18.314], [3.098, 4.541, 24.504], [8.303, 4.294, 18.465], [8.347, 8.5, 24.129], [4.778, 4.82, 20.41], [1.35, 9.755, 22.547], [9.645, 10.223, 16.251], [9.735, 2.998, 17.646], [0.264, 3.212, 19.616], [3.096, 5.914, 23.031], [3.096, 9.79, 24.505], [10.097, 0.667, 23.029], [10.097, 4.543, 24.506], [3.097, 2.1, 24.56], [6.597, 7.35, 24.558], [1.915, 1.913, 19.078], [1.348, 4.504, 22.55], [10.391, 9.112, 17.689], [7.065, 8.473, 20.582], [6.501, 5.664, 20.974], [4.915, 9.644, 19.296], [1.727, 8.37, 17.428], [8.345, 4.505, 22.551], [8.347, 3.25, 24.133], [8.752, 1.472, 18.721], [10.097, 2.102, 24.558], [3.096, 7.349, 24.556], [4.847, 1.778, 22.743], [10.097, 7.353, 24.557], [1.148, 2.505, 17.302], [5.207, 6.962, 14.329], [6.609, 10.163, 15.618], [8.345, 9.754, 22.546], [10.065, 0.482, 20.992], [10.167, 8.61, 19.8], [3.062, 5.784, 21.018], [4.777, 6.679, 19.375], [8.346, 7.029, 22.742], [2.795, 8.362, 20.293], [6.123, 1.222, 17.907], [6.651, 3.206, 17.853], [2.419, 6.305, 14.683], [6.739, 0.756, 20.841], [1.328, 4.789, 20.378], [6.596, 0.664, 23.033], [2.921, 0.715, 20.722], [5.314, 4.131, 16.91], [10.096, 9.793, 24.499], [1.348, 8.5, 24.13], [4.846, 9.752, 22.548], [1.348, 1.781, 22.743], [8.339, 10.1, 20.222], [1.264, 9.647, 20.488], [4.848, 4.502, 22.548], [6.598, 2.1, 24.559], [6.597, 9.791, 24.504], [4.847, 8.498, 24.132], [10.152, 5.701, 20.931], [8.346, 1.781, 22.742], [3.096, 0.664, 23.034], [2.85, 7.273, 18.584], [1.346, 7.03, 22.741], [4.912, 1.079, 19.625], [10.096, 5.915, 23.034], [4.848, 3.249, 24.131], [9.687, 7.075, 14.484], [9.699, 7.156, 17.229], [7.327, 8.324, 14.42], [10.252, 4.579, 16.278], [3.406, 9.087, 15.078], [8.41, 6.668, 19.542], [3.001, 3.486, 19.929], [4.38, 0.663, 16.021], [6.142, 4.586, 14.731], [7.527, 6.201, 15.945], [5.787, 3.15, 19.735], [9.291, 6.07, 15.826], [8.414, 3.09, 20.645], [8.07, 2.471, 16.445], [1.037, 0.092, 18.733], [2.602, 4.356, 16.585], [3.968, 6.815, 16.891], [4.28, 4.421, 12.916], [3.693, 7.367, 15.197], [3.615, 1.53, 18.152]]}, "structure_after_r2SCAN": {"cell_angstrom": [10.5, 10.5, 30.0], "elements": "O O Si O O O O O O Si Si Si Si O O Si O Si O O O Si Si O O Si O O Si O O O O Si O Si Si O O Si O O O O O O O O Si O O O Si O O O O Si Si Si Si O Si Si O O O O O Si O O Hf O O Hf O Hf Hf O O O Hf Hf O O Hf O Hf O Hf O O O Hf O Hf O O O O O Hf O O O O O O O O O O O O O O O O Hf O O Hf Hf O O O Hf O O Hf Hf O O O Hf O O Hf Hf O Hf Hf Hf O O Sr O O Sr O Sr Sr O O Mo Sr O O Sr O O Mo O", "tags": "11001001010010001110111011101010100111100110100101100101011000010011101021212121212121112222221211111221222211121111211111121122221122221221212211111111111111111111", "positions_angstrom": [[9.826, 2.488, 12.773], [4.274, 8.64, 10.0], [0.344, 5.976, 6.367], [9.718, 9.804, 5.556], [2.975, 2.26, 9.176], [4.152, 6.838, 8.054], [7.251, 0.693, 5.44], [8.661, 4.29, 11.263], [0.529, 8.757, 7.674], [6.84, 9.782, 11.487], [0.458, 9.596, 9.046], [3.5, 6.407, 6.627], [4.678, 5.292, 11.609], [6.832, 5.11, 6.917], [0.654, 3.058, 8.099], [5.507, 4.121, 6.786], [6.929, 10.197, 9.938], [9.401, 8.365, 11.323], [7.761, 5.66, 9.234], [6.113, 8.684, 8.06], [0.807, 2.415, 10.627], [4.345, 3.099, 9.584], [7.844, 5.601, 10.84], [4.323, 5.068, 6.17], [0.302, 8.47, 12.137], [1.524, 9.51, 11.778], [4.513, 1.972, 13.05], [5.189, 3.599, 8.294], [1.322, 2.054, 9.156], [5.562, 2.706, 5.914], [6.298, 5.556, 11.439], [8.28, 10.356, 7.643], [6.493, 0.567, 12.342], [6.818, 10.139, 8.326], [4.544, 0.043, 5.524], [0.802, 2.09, 12.212], [3.495, 3.148, 13.57], [5.752, 8.682, 11.996], [9.64, 9.028, 9.848], [5.759, 1.071, 6.077], [3.595, 9.379, 7.674], [3.974, 6.724, 11.76], [5.358, 2.283, 10.592], [9.48, 6.137, 7.297], [2.027, 2.928, 12.884], [8.721, 3.647, 7.647], [3.735, 7.748, 5.665], [1.644, 9.422, 10.149], [0.486, 8.895, 6.04], [7.022, 2.972, 12.72], [8.692, 6.921, 11.281], [1.92, 6.02, 6.845], [4.563, 8.34, 8.478], [8.554, 4.662, 13.916], [1.916, 9.595, 5.595], [3.985, 4.465, 10.402], [0.292, 7.362, 5.471], [4.23, 8.288, 11.56], [5.85, 2.022, 12.141], [8.717, 0.44, 6.172], [3.476, 9.358, 6.046], [0.119, 4.393, 5.888], [10.071, 3.192, 6.882], [8.596, 3.607, 12.765], [9.642, 1.796, 6.17], [0.574, 0.648, 8.67], [3.011, 9.078, 12.284], [1.113, 0.479, 12.334], [3.485, 3.165, 15.144], [8.234, 5.179, 7.784], [8.273, 9.286, 12.086], [5.866, 0.78, 7.673], [6.584, 6.607, 23.5], [1.826, 6.27, 19.014], [4.835, 7.72, 23.21], [7.867, 1.056, 17.367], [6.583, 5.234, 24.973], [5.071, 9.026, 21.066], [1.336, 3.943, 24.601], [8.221, 10.13, 18.802], [3.086, 5.234, 24.971], [8.276, 5.004, 18.818], [8.335, 9.194, 24.596], [4.765, 5.521, 20.896], [1.338, 10.449, 23.014], [9.618, 10.81, 16.691], [9.736, 3.665, 18.112], [0.253, 3.91, 20.044], [3.084, 6.607, 23.498], [3.084, 10.484, 24.972], [10.085, 1.36, 23.496], [10.085, 5.237, 24.973], [3.085, 2.793, 25.027], [6.585, 8.043, 25.025], [1.909, 2.602, 19.551], [1.336, 5.198, 23.017], [10.39, 9.808, 18.2], [6.998, 9.201, 21.083], [6.523, 6.279, 21.439], [4.902, 10.394, 19.72], [1.67, 8.977, 17.866], [8.333, 5.198, 23.018], [8.335, 3.943, 24.6], [8.77, 2.162, 19.15], [10.085, 2.795, 25.025], [3.084, 8.043, 25.023], [4.835, 2.472, 23.21], [10.085, 8.046, 25.024], [1.142, 3.176, 17.753], [5.473, 7.503, 14.713], [6.64, 10.762, 16.054], [8.333, 10.448, 23.012], [10.058, 1.196, 21.456], [10.126, 9.336, 20.307], [3.042, 6.49, 21.474], [4.784, 7.389, 19.861], [8.334, 7.723, 23.209], [2.769, 9.039, 20.65], [6.127, 1.927, 18.314], [6.628, 3.918, 18.127], [2.73, 6.734, 14.956], [6.73, 1.517, 21.273], [1.334, 5.466, 20.84], [6.584, 1.358, 23.5], [2.892, 1.378, 21.17], [5.346, 4.658, 16.946], [10.084, 10.486, 24.966], [1.336, 9.193, 24.597], [4.834, 10.445, 23.016], [1.336, 2.475, 23.21], [8.334, 10.801, 20.71], [1.273, 10.335, 20.966], [4.836, 5.196, 23.015], [6.586, 2.793, 25.026], [6.586, 10.484, 24.972], [4.835, 9.191, 24.599], [10.168, 6.394, 21.378], [8.335, 2.474, 23.209], [3.084, 1.358, 23.501], [2.871, 7.893, 18.961], [1.334, 7.723, 23.208], [4.933, 1.834, 20.031], [10.084, 6.609, 23.501], [4.836, 3.942, 24.598], [9.857, 7.778, 15.089], [9.581, 7.84, 17.88], [7.514, 9.024, 14.785], [10.304, 5.252, 16.679], [3.541, 9.567, 15.316], [8.36, 7.368, 20.107], [2.997, 4.113, 20.505], [4.356, 1.16, 16.491], [6.375, 5.018, 14.789], [7.668, 6.624, 16.188], [5.736, 3.925, 20.011], [9.402, 6.787, 16.432], [8.33, 3.816, 21.072], [8.094, 3.114, 16.85], [1.042, 0.761, 19.185], [2.736, 4.801, 16.829], [4.035, 7.469, 17.282], [4.332, 4.497, 12.992], [3.915, 7.872, 15.524], [3.599, 2.278, 18.571]]}, "run_times": ["melt and quench of 2 cells with the learned potential PET-MAD, 64 runs (164 atoms): 2,013 to 4,847 s each on 4 vCPUs (AMD EPYC, Intel Xeon).", "r²SCAN relaxation, 128 runs (164 atoms): 104 to 1,006 s each on 16 vCPUs (AMD EPYC, Intel Xeon).", "HSE06 single point, 4 runs (164 atoms): 482 to 941 s each on 16 vCPUs (AMD EPYC, Intel Xeon)."]}